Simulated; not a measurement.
{"formula": "Sr2CdUO6", "space_group": "P2_1/c", "property": "infrared spectrum", "method": {"name": "r²SCAN, from the harmonic vibrations at Γ and the Born charges", "program": "dft", "known_error": "In our tests of r²SCAN on 200 measured infrared and Raman lines of 41 crystals, half of the frequencies were within 1.6% and nine in ten within 7%, soft ones worst, but no intensity was compared with a measurement."}, "notes": ["By symmetry, the optical modes are 12Ag + 12Bg, seen in Raman spectra alone; and 17Au + 16Bu, seen in infrared spectra alone.", "Only a few kinds of bond are examined in naming a mode's motion, so it may also stretch others.", "The lines are at their harmonic, transverse frequencies. Stability away from Γ wasn't calculated. Intensities are areas, averaged over directions and for a mole of the formula as it's written. A relative one has the largest as 100, and is null where symmetry forbids the line. Brackets give the direction of the field that is absorbed. Only the main shares of the kinetic energy are given.", "In our test on UO₂F₂, two programs' U–O stretches differed by 5 to 7%.", "The values leave out spin–orbit coupling.", "The remaining notes are on the crystal's structure and ground state.", "Where empty 5f levels set the gap, that in r²SCAN can be far narrower than a hybrid functional's, and we haven't tested it against measurement.", "With spin–orbit coupling a gap in r²SCAN is usually too narrow, so it needn't be nearer the real one than the gap without."], "caution": "Some of these results are doubtful; see the notes after them.", "values": {"infrared_active_lines": 33, "strongest_line_cm-1": 514, "its_intensity_km_per_mol": 1510, "total_intensity_km_per_mol": 7644, "highest_polar_longitudinal_frequency_cm-1": 662, "lines": [{"frequency_cm-1": 65, "symmetry": "Au (∥ b)", "relative_intensity": 0, "raman_active": false, "kinetic_energy": "U 48%, Sr 31%, O 17%"}, {"frequency_cm-1": 78, "symmetry": "Bu (⊥ b)", "relative_intensity": 3, "raman_active": false, "kinetic_energy": "U 56%, Sr 19%, O 19%"}, {"frequency_cm-1": 98, "symmetry": "Au (∥ b)", "relative_intensity": 0, "raman_active": false, "kinetic_energy": "Cd 49%, Sr 39%"}, {"frequency_cm-1": 100, "symmetry": "Ag", "relative_intensity": null, "raman_active": true, "kinetic_energy": "O 55%, Sr 45%"}, {"frequency_cm-1": 101, "symmetry": "Bu (⊥ b)", "relative_intensity": 0, "raman_active": false, "kinetic_energy": "Cd 62%, Sr 33%"}, {"frequency_cm-1": 105, "symmetry": "Au (∥ b)", "relative_intensity": 0, "raman_active": false, "kinetic_energy": "Sr 34%, Cd 32%, U 29%"}, {"frequency_cm-1": 107, "symmetry": "Ag", "relative_intensity": null, "raman_active": true, "kinetic_energy": "Sr 84%, O 16%"}, {"frequency_cm-1": 108, "symmetry": "Bg", "relative_intensity": null, "raman_active": true, "kinetic_energy": "Sr 70%, O 30%"}, {"frequency_cm-1": 114, "symmetry": "Au (∥ b)", "relative_intensity": 0, "raman_active": false, "kinetic_energy": "Cd 44%, Sr 40%"}, {"frequency_cm-1": 114, "symmetry": "Ag", "relative_intensity": null, "raman_active": true, "kinetic_energy": "Sr 95%"}, {"frequency_cm-1": 120, "symmetry": "Bu (⊥ b)", "relative_intensity": 9, "raman_active": false, "kinetic_energy": "Sr 62%"}, {"frequency_cm-1": 123, "symmetry": "Bg", "relative_intensity": null, "raman_active": true, "kinetic_energy": "Sr 89%"}, {"frequency_cm-1": 136, "symmetry": "Bu (⊥ b)", "relative_intensity": 4, "raman_active": false, "kinetic_energy": "Sr 55%, Cd 28%"}, {"frequency_cm-1": 139, "symmetry": "Au (∥ b)", "relative_intensity": 2, "raman_active": false, "kinetic_energy": "Cd 47%, U 31%"}, {"frequency_cm-1": 143, "symmetry": "Au (∥ b)", "relative_intensity": 5, "raman_active": false, "kinetic_energy": "Sr 46%, Cd 24%, U 18%"}, {"frequency_cm-1": 146, "symmetry": "Bg", "relative_intensity": null, "raman_active": true, "kinetic_energy": "Sr 75%, O 25%"}, {"frequency_cm-1": 149, "symmetry": "Bu (⊥ b)", "relative_intensity": 16, "raman_active": false, "kinetic_energy": "Cd 59%, U 27%"}, {"frequency_cm-1": 152, "symmetry": "Bu (⊥ b)", "relative_intensity": 17, "raman_active": false, "kinetic_energy": "Cd 60%, U 16%"}, {"frequency_cm-1": 158, "symmetry": "Bg", "relative_intensity": null, "raman_active": true, "kinetic_energy": "O 59%, Sr 41%"}, {"frequency_cm-1": 163, "symmetry": "Au (∥ b)", "relative_intensity": 11, "raman_active": false, "kinetic_energy": "Cd 49%, U 33%"}, {"frequency_cm-1": 181, "symmetry": "Au (∥ b)", "relative_intensity": 2, "raman_active": false, "kinetic_energy": "Sr 40%, O 37%, Cd 19%"}, {"frequency_cm-1": 181, "symmetry": "Ag", "relative_intensity": null, "raman_active": true, "kinetic_energy": "Sr 54%, O 46%"}, {"frequency_cm-1": 185, "symmetry": "Bu (⊥ b)", "relative_intensity": 3, "raman_active": false, "kinetic_energy": "Sr 44%, Cd 28%"}, {"frequency_cm-1": 185, "symmetry": "Bg", "relative_intensity": null, "raman_active": true, "kinetic_energy": "O 91%"}, {"frequency_cm-1": 208, "symmetry": "Ag", "relative_intensity": null, "raman_active": true, "kinetic_energy": "O 86%"}, {"frequency_cm-1": 216, "symmetry": "Au (∥ b)", "relative_intensity": 0, "raman_active": false, "kinetic_energy": "O 70%, U 16%"}, {"frequency_cm-1": 236, "symmetry": "Au (∥ b)", "relative_intensity": 0, "raman_active": false, "kinetic_energy": "O 89%"}, {"frequency_cm-1": 236, "symmetry": "Bg", "relative_intensity": null, "raman_active": true, "kinetic_energy": "O 89%"}, {"frequency_cm-1": 239, "symmetry": "Bu (⊥ b)", "relative_intensity": 4, "raman_active": false, "kinetic_energy": "O 79%, U 16%"}, {"frequency_cm-1": 241, "symmetry": "Bu (⊥ b)", "relative_intensity": 4, "raman_active": false, "kinetic_energy": "O 69%, U 23%"}, {"frequency_cm-1": 258, "symmetry": "Ag", "relative_intensity": null, "raman_active": true, "kinetic_energy": "O 97%"}, {"frequency_cm-1": 276, "symmetry": "Au (∥ b)", "relative_intensity": 25, "raman_active": false, "kinetic_energy": "O 81%, U 16%"}, {"frequency_cm-1": 283, "symmetry": "Bu (⊥ b)", "relative_intensity": 4, "raman_active": false, "kinetic_energy": "O 85%"}, {"frequency_cm-1": 297, "symmetry": "Au (∥ b)", "relative_intensity": 5, "raman_active": false, "kinetic_energy": "O 93%"}, {"frequency_cm-1": 300, "symmetry": "Ag", "relative_intensity": null, "raman_active": true, "kinetic_energy": "O 98%"}, {"frequency_cm-1": 312, "symmetry": "Bg", "relative_intensity": null, "raman_active": true, "kinetic_energy": "O 98%"}, {"frequency_cm-1": 319, "symmetry": "Bu (⊥ b)", "relative_intensity": 23, "raman_active": false, "kinetic_energy": "O 90%"}, {"frequency_cm-1": 332, "symmetry": "Bu (⊥ b)", "relative_intensity": 40, "raman_active": false, "kinetic_energy": "O 89%"}, {"frequency_cm-1": 335, "symmetry": "Ag", "relative_intensity": null, "raman_active": true, "kinetic_energy": "O 100%"}, {"frequency_cm-1": 340, "symmetry": "Au (∥ b)", "relative_intensity": 2, "raman_active": false, "kinetic_energy": "O 92%"}, {"frequency_cm-1": 350, "symmetry": "Bu (⊥ b)", "relative_intensity": 2, "raman_active": false, "kinetic_energy": "O 97%"}, {"frequency_cm-1": 352, "symmetry": "Ag", "relative_intensity": null, "raman_active": true, "kinetic_energy": "O 100%"}, {"frequency_cm-1": 353, "symmetry": "Bg", "relative_intensity": null, "raman_active": true, "kinetic_energy": "O 99%"}, {"frequency_cm-1": 358, "symmetry": "Au (∥ b)", "relative_intensity": 6, "raman_active": false, "kinetic_energy": "O 94%"}, {"frequency_cm-1": 361, "symmetry": "Bg", "relative_intensity": null, "raman_active": true, "kinetic_energy": "O 99%"}, {"frequency_cm-1": 377, "symmetry": "Ag", "relative_intensity": null, "raman_active": true, "kinetic_energy": "O 99%", "motion": "stretches U–O"}, {"frequency_cm-1": 385, "symmetry": "Ag", "relative_intensity": null, "raman_active": true, "kinetic_energy": "O 100%", "motion": "stretches U–O"}, {"frequency_cm-1": 418, "symmetry": "Bg", "relative_intensity": null, "raman_active": true, "kinetic_energy": "O 100%"}, {"frequency_cm-1": 513, "symmetry": "Bu (⊥ b)", "relative_intensity": 45, "raman_active": false, "kinetic_energy": "O 92%", "motion": "stretches U–O"}, {"frequency_cm-1": 514, "symmetry": "Au (∥ b)", "relative_intensity": 100, "raman_active": false, "kinetic_energy": "O 91%", "motion": "stretches U–O"}, {"frequency_cm-1": 522, "symmetry": "Bu (⊥ b)", "relative_intensity": 99, "raman_active": false, "kinetic_energy": "O 92%", "motion": "stretches U–O"}, {"frequency_cm-1": 537, "symmetry": "Au (∥ b)", "relative_intensity": 10, "raman_active": false, "kinetic_energy": "O 91%", "motion": "stretches U–O"}, {"frequency_cm-1": 538, "symmetry": "Bu (⊥ b)", "relative_intensity": 61, "raman_active": false, "kinetic_energy": "O 91%", "motion": "stretches U–O"}, {"frequency_cm-1": 560, "symmetry": "Au (∥ b)", "relative_intensity": 0, "raman_active": false, "kinetic_energy": "O 90%", "motion": "stretches U–O"}, {"frequency_cm-1": 589, "symmetry": "Bg", "relative_intensity": null, "raman_active": true, "kinetic_energy": "O 98%", "motion": "stretches U–O"}, {"frequency_cm-1": 708, "symmetry": "Bg", "relative_intensity": null, "raman_active": true, "kinetic_energy": "O 100%", "motion": "stretches U–O"}, {"frequency_cm-1": 718, "symmetry": "Ag", "relative_intensity": null, "raman_active": true, "kinetic_energy": "O 100%", "motion": "stretches U–O"}]}, "structure": {"cell": {"a": 5.902, "b": 6.06, "c": 10.219, "beta": 124.8}, "sites": [["Sr", "4e", 0.2344, 0.0493, 0.7476], ["Cd", "2a", 0, 0, 0], ["U", "2d", 0.5, 0, 0.5], ["O", "4e", 0.1677, 0.19, 0.4526], ["O", "4e", 0.2547, 0.7191, 0.4424], ["O", "4e", 0.3637, 0.0391, 0.2633]], "relaxed_in": "r²SCAN", "starting_structure": "a calculated one from the Materials Project"}, "ground_state": {"method": "r²SCAN", "program": "dft", "energy_above_hull_meV_per_atom": 2, "magnetic_order": "none"}, "notes_on_the_results": {"notes": ["The second strongest line, at 522 cm⁻¹, is 99% as strong as the strongest, so a small error could make them change places.", "The Born charges, as means over directions and each element's atoms, are 2.50 for Sr, 2.85 for Cd, 5.43 for U and −2.21 for O. A line's dipole needn't follow from the mean Born charges, since their principal values run from −3.82 to −1.30 for O."]}, "run_times": {"this_property": ["r²SCAN DFPT Γ-point phonons, permittivity and Born charges with their ground state (20 atoms, 60 k-points, 96-point k-mesh for the field's response in a reduced basis): 16 min on 16 vCPUs (AMD EPYC)."]}}